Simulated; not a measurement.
{"formula": "Rb2PaNp2Se6", "space_group": "C2/m", "property": "orbital make-up of the electronic states", "method": {"name": "r²SCAN+rVV10, with Löwdin's projections of the states", "program": "our DFT code", "known_error": "In our tests on 61 crystals, our DFT code and VASP agreed within 0.05 eV on a centre and 1 point on a share nine times in ten, but another choice of orbitals often changes a share by 10 to 60% of itself, and typically moves a centre by 0.1 eV, or by 0.3 for an early metal's d and 0.7 for a metal's p."}, "notes": ["Our DFT code projects the states on free atoms' orbitals, made orthogonal by Löwdin's method, and our own script averages over energy, so counts and shares are approximate.", "A shell's centre is the mean energy of the middle 80% of its filled states, over all its element's atoms, and its marks are the means around their 10% and 90% points. Its count includes its share of the bonds, so a formally empty shell has one too.", "Energies are from the valence-band top, and states are counted down to −12 eV, or −17 for Rb 4p, Pa 6d, Np 6d and Se 4p. A shell may have gaps between its marks, so its centre is a mean and needn't be a level. Weight in a distant band can pull a mark far out, and the centre too.", "In reality the 5f states of Pa and Np are much changed by spin–orbit coupling and by correlation, which are left out, so their figures are only a rough guide.", "The shares of the highest filled and the lowest empty state are means over any states that are degenerate with them. Those within 0.3 eV can differ, since a flatter band nearby can outweigh that state.", "The rest of the states lies in shells that aren't named, such as most elements' outer s, or in no orbital, as between the atoms. Most metals' empty p shells aren't projected on, so their neighbours' counts and shares take in part of that weight.", "The d shells of Pa and Np are wide enough to take in part of the neighbours' states, so their weight in the filled states can be too high.", "These states are calculated without spin–orbit coupling, which would split Rb 4p and Se 4p.", "The remaining notes are on the crystal's structure and ground state.", "Few compounds of Pa have been made, so a missing competing phase is likelier than usual.", "A partly filled 5f shell has several states in r²SCAN, and a calculation can end in one that is up to 0.1 eV per atom above the lowest, with another gap and another ranking of the magnetic orders.", "The ground state's moments on protactinium and neptunium are the spins alone, without the orbital moments that spin–orbit coupling brings. The real moments on protactinium and neptunium, and their order, may be quite different, or they may vanish.", "r²SCAN puts the filled 5f levels of protactinium and neptunium too high and the empty ones too low, so the real gap may be much wider than r²SCAN's.", "With spin–orbit coupling a gap in r²SCAN+rVV10 is usually too narrow, so it needn't be nearer the real one than the gap without.", "r²SCAN+rVV10 can choose the wrong magnetic order, or give one to a crystal that really has none."], "caution": "The crystal's structure or ground state is in some doubt; see the notes after the results.", "structure": {"cell": {"a": 7.392, "b": 12.756, "c": 8.399, "beta": 107.14}, "sites": [["Rb", "4g", 0, 0.1687, 0], ["Pa", "2c", 0, 0, 0.5], ["Np", "4h", 0, 0.3336, 0.5], ["Se", "4i", 0.2571, 0, 0.3028], ["Se", "8j", 0.2296, 0.1635, 0.6972]], "relaxed_in": "r²SCAN+rVV10", "starting_structure": "a calculated one from the Alexandria database"}, "values": {"filled_shells": {"Rb 4p": {"electrons_per_atom": 6.0, "centre_eV": -11.92, "lower_mark_eV": -12.3, "upper_mark_eV": -11.8}, "Pa 6d": {"electrons_per_atom": 2.4, "centre_eV": null, "lower_mark_eV": null, "upper_mark_eV": -2.7}, "Pa 5f": {"electrons_per_atom": 1.8, "centre_eV": -1.0, "lower_mark_eV": -2.9, "upper_mark_eV": 0.0}, "Np 6d": {"electrons_per_atom": 1.9, "centre_eV": null, "lower_mark_eV": null, "upper_mark_eV": -2.6}, "Np 5f": {"electrons_per_atom": 4.2, "centre_eV": -0.9, "lower_mark_eV": -2.1, "upper_mark_eV": -0.6}, "Se 4p": {"electrons_per_atom": 4.6, "centre_eV": -3.05, "lower_mark_eV": -4.1, "upper_mark_eV": -2.2}}, "shares_within_0.3_eV_of_the_valence_band_top_percent": {"Pa 5f": 93, "Np 5f": 3, "Np 6d": 2, "Se 4p": 1, "the rest": 1}, "shares_within_0.3_eV_of_the_conduction_band_bottom_percent": {"Pa 5f": 39, "Np 5f": 24, "Np 6d": 20, "Pa 6d": 7, "Se 4p": 5, "the rest": 5}, "shares_of_the_highest_filled_state_percent": {"Pa 5f": 96, "Np 5f": 3}, "shares_of_the_lowest_empty_state_percent": {"Np 6d": 51, "Pa 6d": 24, "Se 4p": 12, "the rest": 13}, "other_spins_edge_below_the_valence_band_top_eV": 1.99, "other_spins_edge_above_the_conduction_band_bottom_eV": 0.45, "top_and_bottom_have_opposite_spins": false}, "ground_state": {"method": "r²SCAN+rVV10", "program": "our DFT code", "energy_above_hull_meV_per_atom": 15, "magnetic_order": "ferromagnetic", "kind_of_order_is_decided_in_this_method": false}, "notes_on_the_results": {"notes": ["Part of Pa 6d lies far down, among the s bands, which pull its lower mark down to −13.2 eV, and can pull its centre too, which comes out at −4.66 eV, so neither is given as a value.", "Part of Np 6d lies far down, among the s bands, which pull its lower mark down to −13.1 eV, and can pull its centre too, which comes out at −4.42 eV, so neither is given as a value.", "The highest energy at which Rb 4p holds most of the states is −11.68 eV, and the next band begins 6.85 eV above that.", "The remaining notes are on the crystal's structure and ground state.", "The magnetic order is undecided, since the lowest states are too close to rank with confidence.", "The gap depends on the order: in r²SCAN+rVV10 and on the same k-points, another state, with opposed spins and no net moment, has a gap that is 0.05 eV wider."]}, "run_times": {"this_property": ["Our DFT code, r²SCAN+rVV10 single point with density of states (11 atoms, 100 k-points, 567-point k-mesh for the density of states, spin-polarised): 3.3 min on 16 vCPUs (Intel Xeon)."]}}